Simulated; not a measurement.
{"formula": "Ca2CuZn3Al4", "space_group": "P-4m2", "property": "relaxed structure and formation energy", "method": {"name": "r²SCAN", "program": "dft", "known_error": "On alloys and other crystals with few anions or none in our tests, it missed measured formation enthalpies by 0.05 eV per atom and volumes by 1.5% on average. Its competing phases and elements may have used any of our builds. Put on one zero, their energies agreed within 0.13 meV per atom in nine of ten, but about one magnetic run in fifty ended in another state."}, "notes": ["A learned potential took the relaxation's first steps, and DFT finished it. No distortion of lower symmetry was looked for, except any that an order of spins or orbitals brings, so the crystal may be unstable against one.", "The hull is built from a list of measured and predicted phases of these elements, in the same method. Most of those were relaxed by a learned potential and then loosely by DFT, which in a few left the potential's cell as it was.", "In our tests the cohesive energies of 22 transition metals missed by 0.4 eV per atom on average, and a compound carries its elements' errors in proportion.", "The states at the Fermi level are averaged over about 0.1 eV.", "A label such as Zn1 counts that element's sites, in the structure's order.", "The formation energy is relative to fcc Ca, fcc Cu, hcp Zn and fcc Al.", "Our list of phases has no other structure of this formula, so none was compared."], "values": {"formation_energy_eV_per_atom": -0.281, "energy_above_hull_meV_per_atom": 62, "cohesive_energy_eV_per_atom": 2.97, "band_gap_eV": 0.0, "states_at_fermi_level_per_eV_per_atom": 0.35, "unenhanced_sommerfeld_coefficient_mJ_per_K2_per_mol_of_atoms": 0.83, "density_g_per_cm3": 3.94, "volume_Å3_per_atom": 18.88, "magnetic_order": "none", "dimensions_of_bonding": 3, "is_polar": false, "nearest_neighbours_Å": {"Cu–Al": 2.49, "Zn–Al": 2.49, "Ca–Zn": 3.2}, "neighbours": {"Ca": "6 Zn (4 at 3.20 and 2 at 3.36 Å), 8 Al (4 at 3.22 and 4 at 3.48 Å) and 2 Cu at 3.36 Å", "Cu": "4 Al at 2.49 Å, 4 Zn at 2.95 Å and 4 Ca at 3.36 Å [distorted cuboctahedron]", "Zn1": "4 Al at 2.49 Å, 4 Cu at 2.95 Å and 4 Ca at 3.36 Å [distorted cuboctahedron]", "Zn2": "5 Al (1 at 2.52 and 4 at 2.59 Å) and 4 Ca at 3.20 Å", "Al1 and Al2": "4 Zn at 2.59 Å, 4 Al at 2.95 Å and 4 Ca at 3.48 Å [distorted cuboctahedron]", "Al3": "2 Cu at 2.49 Å, 3 Zn (2 at 2.49 and 1 at 2.52 Å) and 4 Ca at 3.22 Å"}, "lowest_mixture_of_other_formulas": [{"formula": "CaZn2Al2", "space_group": "I4/mmm", "share_of_atoms": 0.625, "formation_energy_eV_per_atom": -0.338, "structure_is_from": "the Materials Project"}, {"formula": "CaCu2Al3", "space_group": "P6/mmm", "share_of_atoms": 0.3, "formation_energy_eV_per_atom": -0.358, "structure_is_from": "Alexandria"}, {"formula": "CaZn2", "space_group": "Imma", "share_of_atoms": 0.075, "formation_energy_eV_per_atom": -0.318, "structure_is_from": "the Materials Project"}], "energy_above_that_mixture_meV_per_atom": 62}, "structure": {"cell": {"a": 4.174, "c": 10.834}, "sites": [["Ca", "2g", 0, 0.5, 0.2434], ["Cu", "1a", 0, 0, 0], ["Zn", "1b", 0.5, 0.5, 0], ["Zn", "2g", 0, 0.5, 0.6421], ["Al", "1c", 0.5, 0.5, 0.5], ["Al", "1d", 0, 0, 0.5], ["Al", "2g", 0, 0.5, 0.8749]], "relaxed_in": "r²SCAN", "before_relaxation": {"source": "a calculated one from the Alexandria database", "space_group": "P-4m2", "cell": {"a": 4.216, "c": 10.908}, "sites": [["Ca", "2g", 0, 0.5, 0.2432], ["Cu", "1a", 0, 0, 0], ["Zn", "1b", 0.5, 0.5, 0], ["Zn", "2g", 0, 0.5, 0.6425], ["Al", "1c", 0.5, 0.5, 0.5], ["Al", "1d", 0, 0, 0.5], ["Al", "2g", 0, 0.5, 0.875]]}}, "notes_on_the_results": {"notes": ["No lower state came from starting with parallel spins."]}, "run_times": {"relaxation_and_ground_state": ["The learned potential PET-MAD, first guess at the structure, which DFT may not use (10 atoms): 15 s on 4 vCPUs (AMD EPYC).", "r²SCAN single point, 5 runs (10 atoms): from 9 s (196 k-points, light settings) to 17 s (486 k-points) on 4 vCPUs, summing to 64 s.", "r²SCAN relaxation (10 atoms, 196 k-points, 8 steps): 30 s on 4 vCPUs (Intel Xeon).", "r²SCAN relaxation (10 atoms, 486 k-points, 5 steps): 14 s on 16 vCPUs (AMD EPYC).", "r²SCAN single point with band energies (10 atoms, 256 k-points, bands at 115 k-points): 12 s on 16 vCPUs (AMD EPYC).", "Together these used 14 vCPU-minutes."]}}